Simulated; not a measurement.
{"formula": "LaYGaSi", "space_group": "Amm2", "property": "orbital make-up of the electronic states", "method": {"name": "r²SCAN, with Löwdin's projections of the states", "program": "our DFT code", "known_error": "In our tests on 61 crystals, our DFT code and VASP agreed within 0.05 eV on a centre and 1 point on a share nine times in ten, but another choice of orbitals often changes a share by 10 to 60% of itself, and typically moves a centre by 0.1 eV, or by 0.3 for an early metal's d and 0.7 for a metal's p."}, "notes": ["Our DFT code projects the states on free atoms' orbitals, made orthogonal by Löwdin's method, and our own script averages over energy, so counts and shares are approximate.", "A shell's centre is the mean energy of the middle 80% of its filled states, over all its element's atoms, and its marks are the means around their 10% and 90% points. Its count includes its share of the bonds, so a formally empty shell has one too.", "Energies are from the Fermi level, and states are counted down to −12 eV, or −17 for La 5d, Y 4d, Ga 4s, Ga 4p and Si 3p. A shell may have gaps between its marks, so its centre is a mean and needn't be a level. Weight in a distant band can pull a mark far out, and the centre too.", "Densities of states are of both spins, and are converged to about 5%, except beside narrow peaks and in dips. Those at the Fermi level are averaged over about 0.1 eV, so beside a steep edge they take in its tail.", "The rest of the states lies in shells that aren't named, such as most elements' outer s, or in no orbital, as between the atoms. Most metals' empty p shells aren't projected on, so their neighbours' counts and shares take in part of that weight.", "The d shells of La and Y are wide enough to take in part of the neighbours' states, so their weight in the filled states and at the Fermi level can be too high.", "The f shell of La is empty in the free atom, so its count is mixed in from other states, and its weight in the filled states and at the Fermi level depends much on the projection."], "caution": "The crystal's structure or ground state is in some doubt; see the notes after the results.", "structure": {"cell": {"a": 4.038, "b": 4.435, "c": 11.164}, "sites": [["La", "2a", 0, 0, 0], ["Y", "2b", 0.5, 0, 0.2807], ["Ga", "2b", 0.5, 0, 0.5777], ["Si", "2a", 0, 0, 0.7174]], "relaxed_in": "r²SCAN", "starting_structure": "a calculated one from the Alexandria database"}, "values": {"filled_shells": {"La 5d": {"electrons_per_atom": 2.3, "centre_eV": -1.82, "lower_mark_eV": -6.0, "upper_mark_eV": -0.3}, "La 4f": {"electrons_per_atom": 0.1, "centre_eV": -1.48, "lower_mark_eV": -4.4, "upper_mark_eV": -0.3}, "Y 4d": {"electrons_per_atom": 1.9, "centre_eV": -1.8, "lower_mark_eV": -6.4, "upper_mark_eV": -0.3}, "Ga 4s": {"electrons_per_atom": 1.1, "centre_eV": -6.28, "lower_mark_eV": -8.9, "upper_mark_eV": -3.1}, "Ga 4p": {"electrons_per_atom": 2.2, "centre_eV": -2.25, "lower_mark_eV": -7.1, "upper_mark_eV": -0.6}, "Si 3p": {"electrons_per_atom": 3.0, "centre_eV": -2.43, "lower_mark_eV": -5.5, "upper_mark_eV": -1.2}}, "states_at_the_fermi_level_per_eV_per_atom": 0.52, "mean_states_per_eV_per_atom_in_ranges_from_the_fermi_level": {"−1.5 to 0 eV": 0.65, "−0.3 to 0 eV": 0.5, "0 to 0.3 eV": 0.58, "0 to 1.5 eV": 0.6}, "shares_at_the_fermi_level_percent": {"Y 4d": 38, "La 5d": 34, "Ga 4p": 12, "Si 3p": 5, "La 4f": 3, "Ga 4s": 1, "the rest": 7}, "states_at_the_fermi_level_per_eV_per_atom_of_its_element": {"La 5d": 0.71, "La 4f": 0.055, "Y 4d": 0.78, "Ga 4s": 0.017, "Ga 4p": 0.26, "Si 3p": 0.11}}, "ground_state": {"method": "r²SCAN", "program": "our DFT code", "energy_above_hull_meV_per_atom": 31, "magnetic_order": "ferromagnetic", "kind_of_order_is_decided_in_this_method": false}, "notes_on_the_results": {"notes": ["Within 1.5 eV of the Fermi level the density of states, per eV and atom and averaged over about 0.1 eV, is highest (1.00) at the lower end of that range. Within 1.5 eV of the Fermi level it is lowest (0.49) at −0.10 eV.", "The remaining notes are on the crystal's structure and ground state.", "The magnetic order is undecided, since a rougher run with opposed spins, which are slight within the atomic spheres, ended near or below parallel spins and wasn't followed up. DFT often gives a metal weak moments that the real one lacks, so this one's may not be real."]}, "run_times": {"this_property": ["Our DFT code, r²SCAN single point with density of states (4 atoms, 9×9×9 k-mesh, 16×16×16 k-mesh for the density of states, spin-polarised): 59 s on 16 vCPUs (AMD EPYC)."]}}